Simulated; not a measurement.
{"formula": "Ba3Sr(C2O4)4", "space_group": "P1", "property": "Bader charges", "method": {"name": "r²SCAN, with Bader's analysis of the density", "program": "our DFT code", "known_error": "In our tests on over 100 crystals, our DFT code's and VASP's mean charges of an element differed by 0.01 e in the median, and by about 0.3 e at most, in perchlorates, where our DFT code's match a calculation with all the electrons."}, "notes": ["A Bader charge is not an oxidation state: in a salt it's usually smaller, and in an alloy it also counts how the atoms share the space.", "Our own script averages the atoms' charges, and gives any maximum of the density on a bond between two like atoms of a non-metal or metalloid to those atoms.", "The remaining notes are on the crystal's structure and ground state.", "The gap in r²SCAN is typically 20 to 30% too narrow, by our tests."], "structure": {"cell": {"a": 6.223, "b": 6.96, "c": 10.628, "alpha": 108.88, "beta": 91.35, "gamma": 107.7}, "sites": [["Ba", "1a", 0, 0, 0], ["Ba", "1a", 0.1799, 0.4927, 0.6781], ["Ba", "1a", 0.6821, 0.5054, 0.185], ["Sr", "1a", 0.5057, 0.9982, 0.5067], ["C", "1a", 0.2072, 0.2401, 0.3437], ["C", "1a", 0.2861, 0.7612, 0.1603], ["C", "1a", 0.4074, 0.7582, 0.0325], ["C", "1a", 0.464, 0.2365, 0.8362], ["C", "1a", 0.7194, 0.2521, 0.8383], ["C", "1a", 0.7753, 0.7434, 0.6468], ["C", "1a", 0.9134, 0.768, 0.5286], ["C", "1a", 0.9523, 0.2337, 0.3415], ["O", "1a", 0.088, 0.7693, 0.1547], ["O", "1a", 0.107, 0.748, 0.5318], ["O", "1a", 0.2957, 0.2453, 0.2396], ["O", "1a", 0.3029, 0.7788, 0.9377], ["O", "1a", 0.3027, 0.2411, 0.4494], ["O", "1a", 0.359, 0.2018, 0.7244], ["O", "1a", 0.3836, 0.2604, 0.9451], ["O", "1a", 0.3972, 0.7544, 0.2581], ["O", "1a", 0.5788, 0.7562, 0.6386], ["O", "1a", 0.5993, 0.7351, 0.0334], ["O", "1a", 0.7966, 0.224, 0.7282], ["O", "1a", 0.8148, 0.8035, 0.4383], ["O", "1a", 0.8282, 0.2907, 0.9496], ["O", "1a", 0.8533, 0.2123, 0.231], ["O", "1a", 0.8673, 0.2525, 0.4488], ["O", "1a", 0.8698, 0.7125, 0.7407]], "relaxed_in": "r²SCAN", "starting_structure": "a calculated one from the Alexandria database"}, "values": {"mean_charges_e": {"Ba": 1.71, "Sr": 1.72, "C": 1.75, "O": -1.3}, "mean_basin_volumes_Å3": {"Ba": 24.9, "Sr": 17.4, "C": 5.3, "O": 17.2}}, "ground_state": {"method": "r²SCAN", "program": "our DFT code", "energy_above_hull_meV_per_atom": 85, "magnetic_order": "none"}, "run_times": {"this_property": ["Our DFT code, r²SCAN single point with Bader charges (28 atoms, 90 k-points): 34 s on 16 vCPUs (AMD EPYC)."]}}